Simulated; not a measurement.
{"formula": "CrNbMoO6", "space_group": "C2/c", "property": "magnetic ground state among collinear orders", "method": {"name": "r²SCAN+U (U = 1 eV on Cr and 2.7 eV on Mo)", "program": "dft", "known_error": "On oxides and halides with a U in our tests, it told rightly whether a magnet has a net moment or is an antiferromagnet in 158 of 184, missed measured ordered moments by 0.3 μB on average, and gave an order to 10 of 11 that really have none. Its competing phases and elements may have used any of our builds. Put on one zero, their energies agreed within 0.13 meV per atom in nine of ten, but about one magnetic run in fifty ended in another state."}, "notes": ["The moments are spins alone, and a site's is that within a sphere whose radius is about 0.4 of its atom's shortest bond. That holds only a third to three quarters of a 4d or 5d ion's spin.", "The gap in r²SCAN+U may be too narrow, but a U on Mo or W can also open a gap in a crystal that is really a metal.", "With a U, an order of the d orbitals can distort a crystal far more than it really does."], "caution": "Some of these results are doubtful; see the notes after them.", "structure": {"cell": {"a": 5.061, "b": 8.661, "c": 8.996, "beta": 91.12}, "sites": [["Cr", "4e", 0, 0.3322, 0.25], ["Nb", "4e", 0, 0.6622, 0.25], ["Mo", "4a", 0, 0, 0], ["O", "8f", 0.1603, 0.4975, 0.6308], ["O", "8f", 0.1623, 0.1644, 0.6323], ["O", "8f", 0.1636, 0.1686, 0.1294]], "relaxed_in": "r²SCAN+U (U = 1 eV on Cr and 2.7 eV on Mo)", "starting_structure": "a calculated one from the Alexandria database"}, "values": {"magnetic_order": "ferromagnetic", "kind_of_order_is_decided_in_this_method": true, "net_moment_μB_per_formula_unit": 5.0, "magnetisation_T": 0.59, "site_moments_μB": {"Cr": 2.42, "Nb": 0.06, "Mo": 1.18}, "list_of_orders": [{"order": "parallel spins", "energy_meV_per_magnetic_atom": 0}, {"order": "spins opposed in 1/3 of the Cr–Mo pairs at 3.67 Å and 2/3 of the Cr–Cr pairs at 5.36 Å", "energy_meV_per_magnetic_atom": 5.5}, {"order": "spins opposed in 1/3 of the Cr–Mo pairs at 3.67 Å and 1/3 of the Cr–Cr pairs at 5.36 Å", "energy_meV_per_magnetic_atom": 6.5}, {"order": "Cr opposed to Mo (spins opposed in all of the Cr–Mo pairs at 3.67 Å and none of the Cr–Cr pairs at 5.36 Å)", "energy_meV_per_magnetic_atom": 30}]}, "ground_state": {"method": "r²SCAN+U", "program": "dft", "energy_above_hull_meV_per_atom": 68}, "notes_on_the_results": {"notes": ["By their coarse meshes of k-points, the list's energies can be several meV off.", "The crystal's relaxation began in space group P-31c with 18 atoms in the primitive cell, and didn't keep that symmetry.", "This is the lowest state found from nine collinear starts. The list's distances and energies, per Cr or Mo atom, are from rougher runs with fewer k-points, on the structure to which parallel spins first relaxed. With the two compared states relaxed and with the full k-points, the best other state (spins opposed in 2/3 of the Cr–Mo pairs at 3.67 Å and 2/3 of Cr–Cr at 5.36 Å) lies 2.7 meV per Cr or Mo atom higher. The gap depends on the magnetic order: on the k-points of the final runs in r²SCAN+U, an order with opposed spins at +2.7 meV per Cr or Mo atom has a gap about 0.4 eV wider than the given order's. The list leaves out further states, from +10.4 up.", "Parallel spins gain 12.5 meV per Cr or Mo atom by a distortion that changes the crystal's symmetry, to which an opposed order led, and the comparison allows for that.", "The electrons with a U may settle in several states, and this is the lowest that a search found in this cell. The orbitals with a U have less symmetry than the starting structure, and the atoms were free to follow."]}}